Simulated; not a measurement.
{"formula": "C9H14ClNO6", "space_group": "C2/c", "property": "band gap", "method": {"name": "HSE06, without phonons or spin–orbit coupling, but for the values that name the coupling", "program": "dft", "known_error": "In our tests on crystals of molecules or rare-gas atoms, HSE06's gap was 2 to 4.6 eV narrower than our G₀W₀'s and 3.8 narrower than one measured band gap, though 0.3 above one edge of absorption."}, "notes": ["Coordinates of k are in the reciprocal axes of the conventional cell."], "values": {"band_gap_eV": 4.4, "gap_type": "indirect, but nearly direct", "valence_top_at": "zone-boundary point k = (0.5, 0.5, 0)", "conduction_bottom_at": "Γ", "least_direct_gap_eV": 4.42, "least_direct_gap_at": "zone-boundary point k = (0.5, 0.5, −0.5)", "band_gap_with_spin_orbit_eV": 4.39}, "structure": {"cell": {"a": 8.297, "b": 10.429, "c": 13.087, "beta": 102.56}, "sites": [["C", "4e", 0, 0.0115, 0.25], ["C", "8f", 0.0789, 0.0527, 0.6818], ["C", "8f", 0.0823, 0.1865, 0.6844], ["C", "8f", 0.1564, 0.0277, 0.1114], ["C", "8f", 0.1707, 0.2717, 0.6243], ["H", "4e", 0, 0.1154, 0.25], ["H", "4e", 0, 0.6555, 0.25], ["H", "8f", 0.1096, 0.272, 0.5416], ["H", "8f", 0.0938, 0.4143, 0.1168], ["H", "8f", 0.1716, 0.2951, 0.0757], ["H", "8f", 0.1733, 0.3692, 0.6542], ["H", "8f", 0.204, 0.264, 0.3696], ["H", "8f", 0.2544, 0.0299, -0.008], ["O", "8f", 0.1438, 0.3849, 0.0595], ["O", "8f", 0.178, 0.1426, 0.129], ["O", "8f", 0.1915, 0.0318, 0.5312], ["N", "4e", 0, 0.7555, 0.25], ["Cl", "4e", 0, 0.4532, 0.25]], "relaxed_in": "r²SCAN+rVV10", "starting_structure": "a measured one from the Crystallography Open Database"}, "ground_state": {"method": "r²SCAN+rVV10", "program": "dft", "energy_above_hull_meV_per_atom": 127, "band_gap_eV": 3.47, "magnetic_order": "none"}, "notes_on_the_results": {"notes": ["The gap with spin–orbit coupling is HSE06's, less the 0.01 eV that the coupling takes from the gap in r²SCAN on this structure.", "The remaining notes are on the crystal's structure and ground state.", "Its volume ends 9% smaller than in the measured structure from which it began. The calculation leaves out thermal and zero-point expansion."]}, "run_times": {"this_property": ["HSE06 single point with band energies (62 atoms, 12 k-points, bands at 4 k-points): 27 s on 16 vCPUs (AMD EPYC).", "r²SCAN single point, 2 runs (62 atoms): 8 s (18 k-points) and 14 s (72 k-points) on 16 vCPUs (Intel Xeon).", "r²SCAN single point with band energies, 3 runs (62 atoms, 18 k-points): from 24 s (bands at 20 k-points) to 38 s (bands at 69 k-points) on 16 vCPUs (Intel Xeon), summing to 89 s.", "r²SCAN+SOC single point with band energies (62 atoms, 18 k-points, with a search for the band edges over many further k-points): 19 s on 16 vCPUs (Intel Xeon).", "Together these used 42 vCPU-minutes.", "Of these, the runs added for a study of the band edges with spin–orbit coupling (methods run: r²SCAN, r²SCAN+SOC) used 35 vCPU-minutes.", "A calculation may also rest on runs that weren't added for it."]}}